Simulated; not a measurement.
{"formula": "Sr3CoNbO7", "space_group": "Cm", "property": "electric field gradients and quadrupole couplings", "method": {"name": "r²SCAN+U (U = 2.3 eV on Co)", "program": "dft", "known_error": "In our tests on 74 crystals, none a known magnet or with a U, 83 quadrupole couplings lay typically 10% from the measured ones, but small ones can be far off, and in four salts with nearly degenerate d orbitals Fe's Mössbauer splittings were mostly 1.6 to 3 times too large."}, "notes": ["The gradients are for atoms at rest. Vzz is the tensor's principal value of largest size. A coupling is the size of eQVzz/h, for the isotope's tabulated quadrupole moment Q (Stone, IAEA, INDC(NDS)-0833, 2021). A site's number counts its element's sites in the structure's order.", "The gradients are those of the magnetic state, whose order, uneven filling of the orbitals or slight distortion can give a site a gradient or an asymmetry that the structure's symmetry forbids. Where it makes a site's atoms differ, the largest is given. An NQR line leaves out the hyperfine field of that order, which would split it.", "The remaining notes are on the crystal's structure and ground state.", "In our tests on oxides, the gap in r²SCAN with a U missed measured ones by 0.5 eV on average, and was about as often too wide as too narrow.", "r²SCAN+U can choose the wrong magnetic order, or give one to a crystal that really has none."], "caution": "Some of these results are doubtful; see the notes after them.", "values": {"sites": {"Sr1": {"Vzz_1e21_V_per_m2": -2.61, "asymmetry": 0.53, "isotope": "87Sr", "quadrupole_coupling_size_MHz": 19.3, "highest_NQR_line_MHz": 3.14}, "Sr2": {"Vzz_1e21_V_per_m2": 3.03, "asymmetry": 0.01, "isotope": "87Sr", "quadrupole_coupling_size_MHz": 22.3, "highest_NQR_line_MHz": 3.72}, "Sr3": {"Vzz_1e21_V_per_m2": -6.62, "asymmetry": 0.08, "isotope": "87Sr", "quadrupole_coupling_size_MHz": 48.8, "highest_NQR_line_MHz": 8.13}, "Co": {"Vzz_1e21_V_per_m2": 19.3, "asymmetry": 0.28, "isotope": "59Co", "quadrupole_coupling_size_MHz": 196, "highest_NQR_line_MHz": 41.6}, "Nb": {"Vzz_1e21_V_per_m2": -6.46, "asymmetry": 0.66, "Vzz_axis": "towards a neighbouring O", "isotope": "93Nb", "quadrupole_coupling_size_MHz": 50.0, "highest_NQR_line_MHz": 8.02}, "O1": {"Vzz_1e21_V_per_m2": 7.2, "asymmetry": 0.47, "isotope": "17O", "quadrupole_coupling_size_MHz": 4.46, "highest_NQR_line_MHz": 1.28}, "O2": {"Vzz_1e21_V_per_m2": -1.82, "asymmetry": 0.19, "isotope": "17O", "quadrupole_coupling_size_MHz": 1.13, "highest_NQR_line_MHz": 0.336}, "O3": {"Vzz_1e21_V_per_m2": 2.79, "asymmetry": 0.85, "isotope": "17O", "quadrupole_coupling_size_MHz": 1.73, "highest_NQR_line_MHz": 0.469}, "O4": {"Vzz_1e21_V_per_m2": 7.81, "asymmetry": 0.35, "isotope": "17O", "quadrupole_coupling_size_MHz": 4.83, "highest_NQR_line_MHz": 1.42}, "O5": {"Vzz_1e21_V_per_m2": -1.75, "asymmetry": 0.11, "isotope": "17O", "quadrupole_coupling_size_MHz": 1.08, "highest_NQR_line_MHz": 0.323}, "O6": {"Vzz_1e21_V_per_m2": -1.74, "asymmetry": 0.44, "isotope": "17O", "quadrupole_coupling_size_MHz": 1.08, "highest_NQR_line_MHz": 0.313}, "O7": {"Vzz_1e21_V_per_m2": -1.09, "asymmetry": 0.53, "isotope": "17O", "quadrupole_coupling_size_MHz": 0.675, "highest_NQR_line_MHz": 0.193}}}, "structure": {"cell": {"a": 21.385, "b": 3.964, "c": 3.911, "beta": 100.23}, "sites": [["Sr", "2a", 0, 0, 0], ["Sr", "2a", 0.1629, 0, 0.1705], ["Sr", "2a", 0.3724, 0, 0.3695], ["Co", "2a", 0.5757, 0, 0.5832], ["Nb", "2a", 0.7781, 0, 0.7784], ["O", "2a", 0.0841, 0, 0.5915], ["O", "2a", 0.2827, 0, 0.7807], ["O", "2a", 0.4837, 0, 0.467], ["O", "2a", 0.5863, 0, 0.0861], ["O", "2a", 0.6885, 0, 0.6875], ["O", "2a", 0.7834, 0, 0.2818], ["O", "2a", 0.876, 0, 0.8702]], "relaxed_in": "r²SCAN+U (U = 2.3 eV on Co)", "starting_structure": "a calculated one from the Materials Project"}, "ground_state": {"method": "r²SCAN+U", "program": "dft", "energy_above_hull_meV_per_atom": 48, "magnetic_order": "antiferromagnetic", "kind_of_order_is_decided_in_this_method": false}, "notes_on_the_results": {"notes": ["By Löwdin's projections, Nb's d orbitals hold 3.09 electrons, and dxy + dx²−y² − (dxz + dyz)/2 − dz² is −0.13, with z along the axis of Vzz. These counts move charge from anions to cations, so they compare only between sites with like neighbours, and to about 0.03 electron. A positive imbalance makes Vzz more positive, but uneven p orbitals, which aren't counted, often outweigh it.", "Where the asymmetry is near 1, Vzz's sign and axis say little.", "The remaining notes are on the crystal's structure and ground state.", "Another structure of this formula, one from the Materials Project in space group Aea2, lies 16 meV per atom below the crystal.", "The electrons with a U may settle in several states, and this is the lowest that a search found in this cell."]}, "run_times": {"this_property": ["r²SCAN+U single point with electric field gradients (24 atoms, 140 k-points, spin-polarised): 1.8 min on 16 vCPUs (Intel Xeon).", "r²SCAN+U single point (24 atoms, 140 k-points, spin-polarised): 3.4 min on 16 vCPUs (Intel Xeon).", "Together these used 83 vCPU-minutes."]}}